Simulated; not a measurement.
{"formula": "Cu7Ag2", "space_group": "I4/mmm", "property": "optical response and colour of a metal", "method": {"name": "r²SCAN", "program": "dft", "known_error": "In our tests on 21 metals, its reflectance near 633 nm missed the measured one by 4 percentage points in the median, but by 19 to 28 in copper, TiN and AuAl₂, and in an earlier test by 38 in VN."}, "notes": ["The spectrum is that of independent particles, without local fields or spin–orbit coupling. The free electrons' damping isn't calculated, but taken as 0.1 eV. The transitions between bands are smeared by 0.1 eV, and their lifetimes, which would smooth peaks and dips, are left out.", "A reflectance is a flat surface's at normal incidence, and the colour is that of its mirror reflection in daylight. They and ε are means over polarisations. The film is free-standing and has that mean ε, and the sunlight is AM1.5G. The sphere is far smaller than the wavelength, and a value for a range is a mean over photon energy.", "r²SCAN puts the filled d bands of Cu and Ag too high, so any transitions from them begin too low, in a true metal by some tenths of an eV.", "The lowest plasmon is taken as the first energy at which ε₁ rises through zero with an ε₂ under 2, or under 5 if that zero is sharp."], "values": {"unscreened_plasma_energy_of_free_electrons_eV": 8.71, "least_unscreened_plasma_energy_over_polarisations_eV": 8.18, "polarisation_of_plasmon_and_onset": "none, as they are those of the mean ε", "lowest_plasmon_eV": null, "interband_onset_eV": null, "reflectance_percent": {"450 nm": 63, "550 nm": 69, "633 nm": 77, "650 nm": 79}, "permittivity_at_633_nm": {"ε1": -12, "ε2": 7.0}, "interband_ε2": {"0.5 eV": 24, "0.75 eV": 12, "1 eV": 4.2, "1.25 eV": 1.9, "1.5 eV": 1.6, "2 eV": 6.3, "3 eV": 5.3, "5 eV": 5.6}, "plasmonic_quality_−ε1/ε2_at_633_nm": 1.7, "colour_CIELAB": {"L*": 87, "a*": 2, "b*": 6, "C*": 7}, "sunlight_absorbed_by_an_opaque_piece_percent": 18, "daylight_through_a_10_nm_film_percent": 41, "width_of_hyperbolic_range_eV": 0.0, "absorption_of_a_small_sphere_in_water_um2_per_um3": {"400 to 700 nm": 29, "700 to 1350 nm": 1.1}, "mean_interband_ε2_from_800_to_2500_nm": 7.0}, "structure": {"cell": {"a": 2.766, "c": 30.073}, "sites": [["Cu", "2a", 0, 0, 0], ["Cu", "4e", 0, 0, 0.1005], ["Cu", "4e", 0, 0, 0.3491], ["Cu", "4e", 0, 0, 0.4497], ["Ag", "4e", 0, 0, 0.2134]], "relaxed_in": "r²SCAN", "starting_structure": "a calculated one from the Open Quantum Materials Database"}, "ground_state": {"method": "r²SCAN", "program": "dft", "energy_above_hull_meV_per_atom": 55, "magnetic_order": "none"}, "notes_on_the_results": {"notes": ["The free electrons' plasma energy is 8.71 eV (9.0 across c and 8.2 along c). The mean ε₁ first rises through zero at 4.26 eV, but with an ε₂ of 4.8 that is too damped to count as a plasmon. With such a loss a zero counts only if its width is under a fifth of its energy, and this one's width is more than that energy. The mean ε has no plasmon up to 23 eV.", "Up to 8 eV, the mean ε₂ of the transitions between bands has local peaks of 7.1 at 2.2 eV and 5.7 at 4.8 eV. It is already over 1 at 0.3 eV, the lowest energy that is looked at, so no onset is given.", "At 633 nm, depending on the polarisation, it reflects 79% across c and 73% along c, a contrast of 5 points by the unrounded values.", "Between 0.5 and 5 eV, a small sphere of it in water absorbs with its most prominent peak at 3.88 eV, where its cross-section for each volume is 80 μm² per μm³ and ε is −1.9 + 4.3i for the polarisation that absorbs most. The sphere's plasmon needs ε₁ near −3.5 and a small ε₂.", "From 7.85 eV to 8 eV, the highest that is looked at, ε₁ is negative for one polarisation and positive for another, and that is the widest of several such stretches. But to count as hyperbolic it has to be larger in size than ε₂ in both, and no such range is 0.05 eV wide. Within that stretch it comes nearest at 7.99 eV, where ε is 0.08 + 2.3i across c and −0.10 + 2.5i along c."]}, "run_times": {"this_property": ["r²SCAN single point with independent-particle optics (9 atoms, 484 k-points, 242-point k-mesh for the optics, 127 bands, k·p interpolation between the k-points): 1.9 min on 4 vCPUs (AMD EPYC)."]}}